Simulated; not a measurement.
{"formula": "Ba2SrCa3Te6", "space_group": "C2/m", "property": "Seebeck coefficient against doping and temperature", "of": {"carriers": "electrons"}, "method": {"name": "Boltzmann equation at a constant relaxation time, on HSE06's bands with spin–orbit coupling, as our own script fitted them to its levels and r²SCAN's", "program": "The DFT code and BoltzTraP2 26.3.1", "known_error": "In our only tests with gaps over 1 eV in r²SCAN, on three oxides and TiCoSb, whose gaps reach 2.2 eV, it fell short of all 14 measured coefficients, typically by a third. Our checks add no k-points between the lines that a note describes, so a value can occasionally be off by several times what they show, above all where many bands cross near an edge, as in a supercell."}, "notes": ["Each mass is that of one parabolic band with as many electrons and the same conductivity or Seebeck coefficient.", "The values without an axis are for grains of all orientations side by side. In so low a symmetry the axes are the conductivity's principal ones, which are found anew at each doping and temperature.", "While one sign of carrier conducts, the coefficient depends on how the relaxation time changes with energy, and not on its length. The second set of values has scattering in proportion to the density of states, which in doped crystals missed measurements by more, nearly always falling short, and sometimes had the wrong sign.", "The highest power factor is sought among the dopings of 10¹⁷ to 10²¹ per cm³ that give the coefficient the carriers' own sign, and leave the Fermi level within 0.5 eV of the gap.", "Doping only moves the Fermi level in the static crystal's bands, which is crude at 10²¹ per cm³. Phonon drag and polarons are left out, and whether the crystal can be so doped or so heated isn't calculated.", "The remaining notes are on the crystal's structure and ground state.", "The gap in r²SCAN+rVV10 is typically 20 to 30% too narrow, by our tests.", "With spin–orbit coupling a gap in r²SCAN+rVV10 is usually too narrow, so it needn't be nearer the real one than the gap without."], "structure": {"cell": {"a": 20.435, "b": 4.68, "c": 9.386, "beta": 103.44}, "sites": [["Ba", "4i", 0.3341, 0, 0.6683], ["Sr", "2a", 0, 0, 0], ["Ca", "2c", 0, 0, 0.5], ["Ca", "4i", 0.3332, 0, 0.1655], ["Te", "4i", 0.1607, 0, 0.5979], ["Te", "4i", 0.1691, 0, 0.0669], ["Te", "4i", 0.4941, 0, 0.2545]], "relaxed_in": "r²SCAN+rVV10", "starting_structure": "a calculated one from the Alexandria database"}, "values": {"net_doping_per_cm3": [1e+18, 1e+19, 1e+20, 1e+21], "seebeck_coefficient_microvolt_per_K": {"300 K": [-480, -285, -115, -25], "600 K": [-571, -374, -186, -53], "900 K": [-623, -425, -233, -80]}, "seebeck_coefficient_with_scattering_by_density_of_states_microvolt_per_K": {"300 K": [-426, -235, -81, -12], "600 K": [-521, -324, -144, -29], "900 K": [-574, -376, -187, -47]}, "seebeck_coefficient_by_axis_microvolt_per_K": {"best conducting": {"300 K": [-476, -282, -114, -27], "600 K": [-570, -373, -186, -54], "900 K": [-623, -426, -234, -83]}, "second": {"300 K": [-477, -283, -115, -27], "600 K": [-571, -374, -187, -56], "900 K": [-625, -427, -235, -77]}, "third": {"300 K": [-487, -290, -116, -19], "600 K": [-573, -375, -186, -50], "900 K": [-621, -423, -230, -79]}}, "conductivity_over_relaxation_time_1e18_per_ohm_m_s": {"300 K": [0.079, 0.78, 7.6, 62], "600 K": [0.076, 0.75, 7.4, 62], "900 K": [0.073, 0.72, 7.1, 62]}, "conductivity_over_relaxation_time_by_axis_1e18_per_ohm_m_s": {"best conducting": {"300 K": [0.083, 0.82, 7.9, 68], "600 K": [0.078, 0.78, 7.6, 67], "900 K": [0.075, 0.75, 7.4, 66]}, "second": {"300 K": [0.081, 0.81, 7.8, 67], "600 K": [0.077, 0.77, 7.6, 67], "900 K": [0.074, 0.74, 7.3, 65]}, "third": {"300 K": [0.072, 0.72, 7.2, 52], "600 K": [0.071, 0.71, 7.0, 54], "900 K": [0.068, 0.68, 6.7, 54]}}, "undoped_seebeck_coefficient_microvolt_per_K": {"900 K": -294}, "undoped_seebeck_coefficient_with_scattering_by_density_of_states_microvolt_per_K": {"900 K": -116}, "undoped_seebeck_coefficient_by_axis_microvolt_per_K": {"best conducting": {"900 K": -308}, "second": {"900 K": -315}, "third": {"900 K": -257}}, "undoped_conductivity_over_relaxation_time_1e18_per_ohm_m_s": {"900 K": 4.4e-05}, "undoped_conductivity_over_relaxation_time_by_axis_1e18_per_ohm_m_s": {"best conducting": {"900 K": 4.5e-05}, "second": {"900 K": 4.5e-05}, "third": {"900 K": 4.3e-05}}, "undoped_carriers_of_each_sign_per_cm3": {"900 K": 370000000000000.0}, "fermi_level_above_the_conduction_band_bottom_eV": {"300 K": [-0.07, -0.01, 0.08, 0.38], "600 K": [-0.21, -0.09, 0.06, 0.37], "900 K": [-0.36, -0.18, 0.01, 0.36]}, "conductivity_mass_in_electron_masses": {"300 K": [0.36, 0.36, 0.37, 0.45], "600 K": [0.37, 0.37, 0.38, 0.45], "900 K": [0.39, 0.39, 0.4, 0.46]}, "seebeck_mass_in_electron_masses": {"300 K": [0.9, 0.9, 0.92, 0.83], "600 K": [0.91, 0.91, 0.92, 0.9], "900 K": [0.91, 0.91, 0.91, 0.92]}, "highest_power_factor_over_relaxation_time_1e10_W_per_m_K2_s": {"300 K": 10, "600 K": 27, "900 K": 46}, "doping_at_that_power_factor_per_cm3": {"300 K": 8e+19, "600 K": 2e+20, "900 K": 3e+20}, "seebeck_coefficient_at_that_power_factor_microvolt_per_K": {"300 K": -131, "600 K": -142, "900 K": -148}, "gap_of_these_bands_eV": 1.93}, "ground_state": {"method": "r²SCAN+rVV10", "program": "dft", "energy_above_hull_meV_per_atom": 24, "magnetic_order": "none"}, "notes_on_the_results": {"notes": ["The bands are r²SCAN's, corrected by a fit to HSE06's own levels at 36 k-points. Near the edges the fit misses a point that is left out of it by about 2 meV, on average.", "The bands have a gap of 1.93 eV, against a gap of 1.61 eV in r²SCAN with spin–orbit coupling.", "Within 0.3 eV of their bottom, the conduction bands have minima at the zone-boundary point k = (1, 0, 0) (one valley) and at the zone-boundary point k = (0.5, 0.5, 0) (2 valleys, 0.01 eV higher). Here k is in the reciprocal axes of the conventional cell. Valleys with a barrier of under 15 meV between them count as one. Where two bands cross, the interpolation can make the crossing look like a valley.", "The sums count the calculated bands' states within 1.2 eV of the band edges, with BoltzTraP2's limit on the Fermi function's argument (fd._FD_XMAX) set to 60. For the second set, our script finds the mean squared velocity at each energy in bins of 0.005 meV, on up to eight randomly shifted k-meshes.", "BoltzTraP2 interpolated the bands from 1,455 k-points that symmetry leaves distinct, and misses further points near the edges by about 1 meV. The crystal's lattice planes lie up to 9.9 Å apart, so each k-point near a band edge was put on a line of 16 across the zone, at right angles to those planes. As a check, the sums were repeated with lines of half as many, and with a Fourier series that is smoother from one line to the next, each time with other random shifts. That changes the given tables of Seebeck coefficients and conductivities by 5% or less, with a coefficient's size taken as at least 86 μV/K and at most 500.", "The undoped values hang on the gap, and the coefficient above all on the assumption that electrons and holes have the same relaxation time. At 900 K they hold only for a perfect crystal, since a real one's defects can outnumber so few carriers. At 300 and 600 K so few carriers cross the gap that they aren't given."]}, "run_times": {"this_property": ["r²SCAN single point, 2 runs (12 atoms): 15 s (24 k-points) and 35 s (96 k-points) on 4 vCPUs (AMD EPYC).", "r²SCAN single point with band energies, 2 runs (12 atoms, 24 k-points): 14 s (bands at 54 k-points) and 16 s (bands at 74 k-points) on 16 vCPUs (AMD EPYC).", "r²SCAN single point with band energies (12 atoms, 24 k-points, bands at 11 k-points): 16 s on 4 vCPUs (AMD EPYC).", "r²SCAN+SOC single point with band energies, 8 runs (12 atoms, 24 k-points): from 9 s (bands at 6 k-points) to 60 s (bands at 84 k-points) on 16 vCPUs, summing to 4.6 min.", "Gaussian-process model of a hybrid's correction to the bands, 3 runs: 1 to 2 s each on 4 vCPUs (Intel Xeon), summing to 4 s.", "HSE06+SOC single point with band energies, 3 runs (12 atoms, 10 k-points, light settings): from 2.1 min (bands at 9 k-points) to 2.9 min (bands at 12 k-points) on 32 vCPUs (Intel Xeon), summing to 7.3 min.", "r²SCAN+SOC single point with band energies, 11 runs (12 atoms, 24 k-points): from 59 s to 3.6 min (both of those: bands at 96 k-points) on 16 vCPUs (Intel Xeon), summing to 27 min.", "BoltzTraP2, band interpolation and Boltzmann transport, 3 runs (12 atoms, 10 bands): from 12 s (735 irreducible k-points) to 14 s (1,455 irreducible k-points) on 4 vCPUs (AMD EPYC), summing to 39 s.", "BoltzTraP2, band interpolation and search for valleys (12 atoms, 10 bands, 404 irreducible k-points): 3 s on 4 vCPUs (AMD EPYC).", "Together these used 13 vCPU-hours."]}}